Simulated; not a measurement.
{"formula": "K3Cd2SbO6", "space_group": "C2/m", "property": "point defect", "of": {"defect": "Sb vacancy"}, "method": {"name": "r²SCAN supercell at one k-point, searched from several starting structures in PBEsol, corrected for its size, and set against HSE06's band edges", "program": "VASP 6.6.1, with our DFT code for the band edges and the permittivity, and pydefect 0.10.1 for the correction"}, "notes": ["Charges from +3 to −5 were calculated, in a supercell of 60 atoms whose images lie 9.8 Å apart. There, at one mean-value k-point, away from Γ, VASP relaxed 77 defect structures with PBEsol, and then, with r²SCAN, the best at each charge that the defect held. A relaxation stops, often at its first step in the second functional, once it is predicted to gain under 4 meV more in the first or 8 meV in the second, and that gain is counted. One that runs out of steps may have up to 50 meV left. The size correction (after Kumagai and Oba) uses a static permittivity of 7.8 to 11.8 by axis.", "At a charge of −3 or above, the vacancy's holes can bond the anions around it in many ways. So further starting structures brought those anions together, or moved one towards the empty site. The most promising new structures, if any, were also relaxed in r²SCAN, and count where it finds them clearly lower. A still lower one isn't ruled out.", "Each charge's spin was chosen at a k-point that splits degenerate levels, and in PBEsol unless another came close there, so a higher one may be the true one. Only the nearest neighbours are listed, so longer bonds may be left out.", "The remaining notes are on the crystal's structure and ground state.", "The gap of an oxide of Zn, Cd, In or tetravalent Sn in r²SCAN is often half the real one."], "structure": {"cell": {"a": 5.797, "b": 10.029, "c": 6.353, "beta": 107.64}, "sites": [["K", "2a", 0, 0, 0], ["K", "4g", 0, 0.324, 0], ["Cd", "4h", 0, 0.1659, 0.5], ["Sb", "2d", 0, 0.5, 0.5], ["O", "4i", 0.2735, 0, 0.6895], ["O", "8j", 0.2084, 0.3542, 0.6859]], "relaxed_in": "r²SCAN", "starting_structure": "a calculated one from the Alexandria database"}, "values": {"stable_charges": null, "transition_levels": null, "formation_energy_with_fermi_level_at_valence_band_top_eV": null, "formation_energy_with_fermi_level_in_mid_gap_eV": null}, "ground_state": {"method": "r²SCAN", "program": "our DFT code", "energy_above_hull_meV_per_atom": 0, "magnetic_order": "none"}, "notes_on_the_results": {"notes": ["With the Fermi level at the conduction-band bottom, Cd on Sb's site and a distant vacancy of Cd together cost 3.6 eV less, so there this vacancy may turn into such a pair. Each charge that seems stable turns on an energy that this method can't give, so none of the numbers below is settled.", "The band edges are HSE06's, by our DFT code, 3.3 eV apart. Aligned by the mean electrostatic potential, HSE06's valence-band top lies 0.76 eV below r²SCAN's, and its conduction-band bottom 0.24 eV above r²SCAN's, whose gap is 2.32 eV with the supercell's settings. These values leave out spin–orbit coupling, which hardly changes the ground state's gap. Unless it is said below, a deep level stays put while those edges move, so its depth changes by that edge's shift.", "As the Fermi level rises through the gap, the defect's charge goes from +3 to 0, then −1, then −2, then −4. (+3/0) isn't settled: at a charge of +1, a further electron may well be held like the one before it, but this method can't show by how much. The charge of 0 may not be stable at all, since the state at a charge of +1 may lie lower. (0/−1) lies 1.76 eV above the valence-band top and 1.57 eV below the conduction-band bottom. (−1/−2) lies 2.18 eV above the valence-band top and 1.14 eV below the conduction-band bottom. (−2/−4) isn't settled: at a charge of −3, a further hole may well be held like the one before it, but this method can't show by how much. The charge of −2 may not be stable at all, since the state at a charge of −3 may lie lower.", "At a charge of −5, its 6 nearest O (at first 2.03 Å away) move about 0.55 Å outwards. At a charge of −2, with one unpaired electron and 73% of the atoms' spin on two O, one O atom nearby moves 1.7 Å, and then has 1 O at 1.41 Å. At a charge of −1, one O atom nearby moves 1.9 Å, into the empty site, and then has 2 O at 1.46 to 1.50 Å. At a charge of 0, with one unpaired electron and 64% of the atoms' spin on two O, one O atom nearby moves 2.5 Å, into the empty site, and then has 2 O at 1.40 to 1.43 Å. At a charge of +3, with two unpaired electrons and 79% of the atoms' spin on three O, one O atom nearby moves 1.5 Å towards the site, and then has 2 O at 1.41 to 1.45 Å, while one other O atom moves 1.5 Å, and 5 atoms have between them formed 3 O–O bonds of 1.37 to 1.45 Å. At a charge of −4 the defect has the trapped hole. 70% of its orbital is on one O, with 12% on one K and 6% on another O, up to 4.9 Å away. The first O's 2 bonds to Cd, of 2.19 Å, lengthen by 0.11 Å, and its 3 bonds to K, of 2.46 to 2.55 Å, change by between −0.04 and +0.13 Å.", "Formation energy: 5.90 eV with the Fermi level in mid-gap (3.94 eV at the valence-band top and 1.29 eV at the conduction-band bottom), under the conditions of growth that favour the defect most, with a chemical potential, counted from the element at 0 K, of −5.66 eV for Sb, in equilibrium with O₂ gas at 1000 K and 1 bar, solid K₂CdO₂ from the Materials Project and solid K₂Cd₂O₃ from the Materials Project. Under the conditions that favour it least, it costs 5.41 eV more.", "At a charge of −1 the defect can capture a hole from the valence-band top, which frees 1.76 eV. The atoms then move, by 8.7 amu^½ Å in mass-weighted distance, and give 0.62 eV to phonons, so the emission peaks at 1.14 eV. Of that relaxation, 0.33 eV is the correction for the cell's size, mostly for the ions' polarisation beyond it. The motion and its forces are only those within the cell. By the forces that set off that motion, the phonons' mean energy is 34 meV, and so the Huang–Rhys factor is 18. That makes the band 0.34 eV wide at half its height in the cold, and 0.45 eV at 300 K. The two states' parabolas cross 0.52 eV up, which is the classical barrier to capture without light. Any error in HSE06's gap passes into these energies.", "These further numbers aren't settled. States at a charge of +1 and −3 aren't counted, since this method can't put a further, loosely held hole on the same footing as the trapped first one. If they are counted, then by r²SCAN's own states, at +3, +2, +1, 0, −1, −2, −3, −4 and −5, without the trapped one, the metastable (+2/+1) lies 0.45 eV above the valence-band top, (+3/+1) lies 0.60 eV above the valence-band top, (+1/0) lies 0.75 eV above the valence-band top, (−2/−3) lies 0.91 eV below the conduction-band bottom and (−3/−4) lies 0.81 eV below the conduction-band bottom."], "on_the_method": {"known_error": "This sort of defect wasn't checked systematically, but donors' levels deeper than 0.1 eV were 0.4 eV from measured ones on average, and anion vacancies' 0.6 eV; formation energies were 0.5 eV off for Schottky and Frenkel pairs, nearly all in halides, and a like calculation of neutral oxygen vacancies was 0.8 eV off."}}, "run_times": {"this_property": ["Our DFT code, r²SCAN single point (12 atoms, 60 k-points): 20 s on 4 vCPUs (Intel Xeon Platinum 8259CL).", "Our DFT code, HSE06 single point with band energies (12 atoms, 63 k-points, bands at 4 k-points): 2.4 min on 16 vCPUs (Intel Xeon).", "Our DFT code, r²SCAN single point with band energies (12 atoms, 5×5×5 k-mesh, bands at 4 k-points): 20 s on 4 vCPUs (Intel Xeon).", "Our DFT code, r²SCAN DFPT Γ-point phonons, permittivity and Born charges with their ground state (12 atoms, 100 k-points, further k-points of its own for the field's response): 39 s on 16 vCPUs (Intel Xeon).", "pydefect, finite-size charge corrections, 93 runs: 1 to 4 s each on 4 vCPUs, summing to 3.5 min.", "Its runs, timed or not, include those on the perfect crystal, and any on an element, but not those behind its hull of competing phases."]}}